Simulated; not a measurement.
{"subject": "A step of wet etching: the Ge–O bond of GeH₂(GeH₃)–OH, attacked in water by HF with H₃O⁺, with 3 further water molecules", "context": "The cluster is a free molecule that stands for one site of germanium, with no lattice to hold it. The etchant is met in acidified HF. Clusters and etchants are crossed systematically, so this needn't be a workable etch, and one step's rate isn't a film's etch rate.", "cluster_smiles": "[GeH3][GeH2:1][OH:2]", "etchant_smiles": "[FH:3].[OH3+]", "numbered_atoms": "1 is the centre, 2 leaves it, and 3 or an atom like it attacks. Protons on N, O, S and halogens are free to move, so the names are of the starting forms.", "total_charge": 1, "method": {"search": "A learned potential (OrbMol-v2), with a correction for the solvent that we fitted to DFT, searched at random for the complexes, intermediates and saddles, with protons passing directly or by way of the other molecules. It kept only paths on which the named etchant breaks the named bond, though a water may bind the centre too, and which leave the cluster's other bonds whole. So an attack by another of the molecules, on another bond or on a capping group may be faster. Most of that search ran on a quicker network that we taught to copy the potential, which then refined the lowest. All structures are closed shells, so no path by way of radicals, or of the solid's own electrons and holes, was searched.", "structures_and_vibrations": "B3LYP-D4 in PySCF, in a C-PCM continuum of water with SMD's radii (but at least 2 Å for metals), then converged the lowest candidates, followed each saddle downhill to both its ends by relaxations in short steps, and gave the vibrations, by differences of its forces. Its basis is def2-SVP on H to F, and def2-TZVP on heavier atoms without the main groups' f functions, with diffuse functions on N, chalcogens and halogens. Every structure, vibration and energy here is from DFT or beyond. ", "energies": "Final energies are single points by PySCF, in the def2-TZVPD basis with density fitting, in SMD's continuum of water at 25 °C, with SMD18's radii for Br and I and at least 2 Å for each metal. Elements past Kr have def2's scalar-relativistic core potentials, and there is no other relativity, no spin–orbit coupling and no counterpoise correction. The second continuum is C-PCM, with 1.2 times the van der Waals radii (1.32 Å for H, and at least 2.4 Å for metals) and no surface tensions. The values in a vacuum are on the same structures. There most ions with two or more negative charges don't bind their last electrons, which only the basis holds in. CCSD(T) is a composite estimate of its basis limit in a vacuum, with ωB97M-V's solvation energy added: Hartree–Fock in quadruple zeta, MP2's correlation extrapolated from triple and quadruple zeta (both by PySCF), and Psi4's DLPNO-CCSD(T) less its local MP2 in triple zeta, with its normal cut-offs, but for a tight one on pairs and looser ones on triples. The bases are jun-cc-pV(n+d)Z for H, B to F and Al to Cl, cc-pwCVnZ for the d block, and aug-cc-pwCVnZ less its highest diffuse shell for the heavier p block, with core potentials from Cu on. The d block's outer cores and the heavier p block's d shells are correlated, and other cores are frozen. On 14 small reactions of ours, the local approximation was 0.014 eV (0.6% of their mean size) from canonical CCSD(T) on average, and at most 0.04 eV (3%), and bound every complex a little too weakly.", "charges_and_bond_orders": "Charges, Wiberg's bond orders (both in intrinsic atomic orbitals) and frontier levels are ωB97M-V's in SMD. Atoms are numbered by their lines in that point's own structure, and angles are in degrees.", "free_energies": "A free energy adds to each method's energy the zero-point and thermal terms of a rigid rotor and harmonic oscillator, with Grimme's free-rotor entropy for soft modes, at 1 mol/L. Each state is the lowest arrangement that was found for it, with no symmetry number or entropy of conformers, so values are for one bond. Changes of conformer and of hydrogen bonds, the moves of protons away from an intermediate's centre or within the reactants' and products' complexes, and a metal's uptake of water are all taken to be fast.", "barriers_and_rates": "The barrier is the largest rise in free energy along the path, from the separate reactants, their complex, or any intermediate that is reached before that rise's top. B3LYP-D4, with estimated thermal terms, judges which minima off the path are so reached. But where such a minimum seemed deep enough to raise the barrier, and its way in lay within about 30 kJ/mol of that top, ωB97M-V at 25 °C settles it for all methods. Every method's barrier is along the path that is lowest by ωB97M-V, which needn't be its own lowest. Rates are Eyring's, with no tunnelling or recrossing. The continuum is that of pure water at 25 °C at every temperature, which is a rough stand-in for a hot or concentrated bath, and its own entropy is counted in the energy. Bringing molecules together costs a gas's entropy here, so a barrier from the separate reactants probably grows too fast with temperature, by roughly 15 kJ/mol in 100 K, and these rates give no reliable activation energy."}, "known_errors": "These calculations missed their check against measurements, in every method. On 31 measured rates of molecules in water, ωB97M-V's barriers are 13 kJ/mol (17%) off on average, which is over a hundredfold in rate. It orders 49 of 53 clearly different pairs of molecules' rates rightly, but its differences are about as far off as the measured ones are large. Against 19 etch rates of Si, Ge and their compounds, each taken as one site's barrier, it's 27 kJ/mol (30%) off, and orders only 16 of 21 clear pairs rightly, so it doesn't predict selectivities. Its 22 activation energies are 30 kJ/mol (51%) too low on average. No molecule tested an oxidation, fluoride's attack on Si, or any bond of Si or Ge but Si–O, and nothing tested HfO₂, ZrO₂, a low-k film or any III–V compound but AlN. In our own tests, three new searches in place of the one, with an earlier and less thorough way of following them up, moved 102 barriers by 4 kJ/mol (6%) on average, 13 of them by over 10, and by at most 26. Converging and vibrating the structures again in a triple-zeta basis on every atom moved 21 smaller cases' barriers by 1.2 kJ/mol (1.4%) on average, and by at most 4. The forces leave out the grid's response. Adding it, on a finer grid, moved 34 structures' free energies by 0.3 kJ/mol on average (0.4% of a typical barrier), and by at most 3.", "separate_reactants": {"about": "The zero of every level is the cluster alone at 1 mol/L, and the etchant together with its waters at 1 mol/L, each in the continuum. That leaves out the coming together of HF and H₃O⁺ from a dilute bath, whose free energy is +21 kJ/mol by ωB97M-V at 1 mol/L, from three waters round each.", "cluster": {"centre": "Ge2", "centre's_charge": 0.71, "centre's_neighbours": [{"atoms": "Ge2–O1", "group": "OH, which leaves", "length_ang": 1.837, "bond_order": 0.73, "charge": -0.9, "hydrogen_bonds_accepted": 0}, {"atoms": "Ge2–Ge3", "group": "GeH₃", "length_ang": 2.438, "bond_order": 0.96, "charge": 0.25, "angle_from_the_leaving_atom": 110}, {"atoms": "Ge2–H5", "group": "H", "length_ang": 1.545, "bond_order": 0.93, "charge": -0.11, "angle_from_the_leaving_atom": 107}, {"atoms": "Ge2–H6", "group": "H", "length_ang": 1.539, "bond_order": 0.95, "charge": -0.1, "angle_from_the_leaving_atom": 102}], "highest_filled_eV": -9.608, "lowest_empty_eV": 1.107}, "etchant_with_its_waters": {"molecules": "HF + H₃O⁺ + 3 H₂O", "highest_filled_eV": -12.274, "imaginary_modes_counted_as_real_per_cm": ["30i"]}}, "mechanism": "associative: the centre takes a new group, and the bond breaks afterwards", "lowest_path_found": [{"point": "the reactants' complex", "molecules": "Ge₂H₇O⁺ + HF + 4 H₂O", "free_energy_at_25_C_kJ_per_mol": {"ωB97M-V": 7.6, "PBE0-D3(BJ)": 16.4, "r²SCAN-D4": 17.6, "LC-ωPBE-D3(BJ)": 13.4, "ωB97M-V in C-PCM": 7.8}, "energy_without_thermal_terms_by_ωB97M-V_kJ_per_mol": -43.1, "centre": "Ge2", "centre's_charge": 0.65, "centre's_neighbours": [{"atoms": "Ge2–O3", "group": "OH₂, which leaves", "length_ang": 1.971, "bond_order": 0.51, "charge": -0.68, "hydrogen_bonds_accepted": 0}, {"atoms": "Ge2–Ge1", "group": "GeH₃", "length_ang": 2.431, "bond_order": 0.98, "charge": 0.31, "angle_from_the_leaving_atom": 102}, {"atoms": "Ge2–H12", "group": "H", "length_ang": 1.531, "bond_order": 0.95, "charge": -0.08, "angle_from_the_leaving_atom": 98}, {"atoms": "Ge2–H13", "group": "H", "length_ang": 1.529, "bond_order": 0.96, "charge": -0.07, "angle_from_the_leaving_atom": 95}], "imaginary_modes_counted_as_real_per_cm": ["8i"]}, {"point": "saddle 1", "what": "Between the two ends of its descents, Ge2–F4 forms and H16 moves from F4 to O5.", "unstable_mode_per_cm": "150i", "that_mode_mostly_changes": ["O5–H16", "F4–H16", "Ge2–F4"], "free_energy_at_25_C_kJ_per_mol": {"ωB97M-V": 8.6, "PBE0-D3(BJ)": 16.8, "r²SCAN-D4": 15.7, "LC-ωPBE-D3(BJ)": 14.0, "ωB97M-V in C-PCM": 7.8}, "energy_without_thermal_terms_by_ωB97M-V_kJ_per_mol": -42.5, "centre": "Ge2", "centre's_charge": 0.65, "centre's_neighbours": [{"atoms": "Ge2–O3", "group": "OH₂, which leaves", "length_ang": 2.031, "bond_order": 0.44, "charge": -0.7, "hydrogen_bonds_accepted": 0}, {"atoms": "Ge2–Ge1", "group": "GeH₃", "length_ang": 2.429, "bond_order": 0.98, "charge": 0.31, "angle_from_the_leaving_atom": 99}, {"atoms": "Ge2–F4", "group": "F", "length_ang": 2.293, "bond_order": 0.2, "charge": -0.58, "hydrogen_bonds_accepted": 1, "angle_from_the_leaving_atom": 173}, {"atoms": "Ge2–H12", "group": "H", "length_ang": 1.531, "bond_order": 0.95, "charge": -0.08, "angle_from_the_leaving_atom": 95}, {"atoms": "Ge2–H13", "group": "H", "length_ang": 1.528, "bond_order": 0.95, "charge": -0.07, "angle_from_the_leaving_atom": 92}], "other_changing_bonds": [{"atoms": "F4–H16", "length_ang": 1.146, "bond_order": 0.4}, {"atoms": "O5–H16", "length_ang": 1.204, "bond_order": 0.42}], "other_imaginary_modes_counted_as_real_per_cm": ["38i"]}, {"point": "intermediate 1", "what": "an adduct", "molecules": "Ge₂H₇OF + H₃O⁺ + 3 H₂O", "free_energy_at_25_C_kJ_per_mol": {"ωB97M-V": 4.4, "PBE0-D3(BJ)": 11.0, "r²SCAN-D4": 10.9, "LC-ωPBE-D3(BJ)": 9.5, "ωB97M-V in C-PCM": 9.0}, "energy_without_thermal_terms_by_ωB97M-V_kJ_per_mol": -59.5, "centre": "Ge2", "centre's_charge": 0.71, "centre's_neighbours": [{"atoms": "Ge2–O3", "group": "OH₂, which leaves", "length_ang": 2.42, "bond_order": 0.2, "charge": -0.74, "hydrogen_bonds_accepted": 0}, {"atoms": "Ge2–Ge1", "group": "GeH₃", "length_ang": 2.433, "bond_order": 0.97, "charge": 0.27, "angle_from_the_leaving_atom": 87}, {"atoms": "Ge2–F4", "group": "F", "length_ang": 1.909, "bond_order": 0.45, "charge": -0.62, "hydrogen_bonds_accepted": 1, "angle_from_the_leaving_atom": 175}, {"atoms": "Ge2–H12", "group": "H", "length_ang": 1.533, "bond_order": 0.95, "charge": -0.09, "angle_from_the_leaving_atom": 83}, {"atoms": "Ge2–H13", "group": "H", "length_ang": 1.531, "bond_order": 0.94, "charge": -0.09, "angle_from_the_leaving_atom": 80}]}, {"point": "held point 1", "what": "No lower saddle was found for this part, in which Ge2–O3 breaks. In its place this is the structure relaxed with Ge2–O3 held apart, from which DFT falls to the bonded side when it's let go.", "force_left_on_that_bond_eV_per_ang": 0.08, "free_energy_at_25_C_kJ_per_mol": {"ωB97M-V": 10.9, "PBE0-D3(BJ)": 16.2, "r²SCAN-D4": 18.9, "LC-ωPBE-D3(BJ)": 14.3, "ωB97M-V in C-PCM": 28.0}, "energy_without_thermal_terms_by_ωB97M-V_kJ_per_mol": -48.1, "centre": "Ge2", "centre's_charge": 0.74, "centre's_neighbours": [{"atoms": "Ge2–O3", "group": "OH₂, which leaves", "length_ang": 3.457, "bond_order": 0, "charge": -0.83, "hydrogen_bonds_accepted": 0}, {"atoms": "Ge2–Ge1", "group": "GeH₃", "length_ang": 2.44, "bond_order": 0.97, "charge": 0.28, "angle_from_the_leaving_atom": 76}, {"atoms": "Ge2–F4", "group": "F", "length_ang": 1.841, "bond_order": 0.55, "charge": -0.58, "hydrogen_bonds_accepted": 1, "angle_from_the_leaving_atom": 172}, {"atoms": "Ge2–H12", "group": "H", "length_ang": 1.535, "bond_order": 0.94, "charge": -0.09, "angle_from_the_leaving_atom": 71}, {"atoms": "Ge2–H13", "group": "H", "length_ang": 1.538, "bond_order": 0.95, "charge": -0.08, "angle_from_the_leaving_atom": 85}]}, {"point": "the products' complex", "molecules": "Ge₂H₅F + H₃O⁺ + 4 H₂O", "free_energy_at_25_C_kJ_per_mol": {"ωB97M-V": -4.3, "PBE0-D3(BJ)": -0.6, "r²SCAN-D4": 2.7, "LC-ωPBE-D3(BJ)": 0.3, "ωB97M-V in C-PCM": 7.0}, "energy_without_thermal_terms_by_ωB97M-V_kJ_per_mol": -64.7, "centre": "Ge2", "centre's_charge": 0.74, "centre's_neighbours": [{"atoms": "Ge2–O3", "group": "OH₃, which leaves", "length_ang": 4.42, "bond_order": 0, "charge": -0.61, "hydrogen_bonds_accepted": 0}, {"atoms": "Ge2–Ge1", "group": "GeH₃", "length_ang": 2.437, "bond_order": 0.97, "charge": 0.29}, {"atoms": "Ge2–F4", "group": "F", "length_ang": 1.849, "bond_order": 0.54, "charge": -0.56, "hydrogen_bonds_accepted": 2}, {"atoms": "Ge2–H12", "group": "H", "length_ang": 1.538, "bond_order": 0.94, "charge": -0.08}, {"atoms": "Ge2–H13", "group": "H", "length_ang": 1.537, "bond_order": 0.95, "charge": -0.08}], "imaginary_modes_counted_as_real_per_cm": ["11i"]}], "barrier": {"at_25_C_kJ_per_mol": {"ωB97M-V": 10.9, "PBE0-D3(BJ)": 16.8, "r²SCAN-D4": 18.9, "LC-ωPBE-D3(BJ)": 14.3, "ωB97M-V in C-PCM": 28.0}, "range_over_the_methods_kJ_per_mol": 17.1, "that_range_as_percent_of_ωB97M-V's_barrier": 157, "by_ωB97M-V_it_runs": "from the separate reactants to held point 1", "its_parts_by_ωB97M-V_kJ_per_mol": {"energy_in_a_vacuum": -53.1, "the_continuum": 5.0, "zero_point_energy": 10.7, "thermal_enthalpy": 4.2, "minus_T_times_entropy": 44.1}, "the_same_rise_by_the_structures'_B3LYP-D4_kJ_per_mol": 13.7}, "rates": [{"celsius": 25, "barrier_by_ωB97M-V_kJ_per_mol": 10.9, "log10_of_the_rate_per_second_with_1_mol_per_L_of_etchant_with_its_parts_together": {"ωB97M-V": 10.9, "PBE0-D3(BJ)": 9.9, "r²SCAN-D4": 9.5, "LC-ωPBE-D3(BJ)": 10.3, "ωB97M-V in C-PCM": 7.9}}, {"celsius": 80, "barrier_by_ωB97M-V_kJ_per_mol": 19.7, "log10_of_the_rate_per_second_with_1_mol_per_L_of_etchant_with_its_parts_together": {"ωB97M-V": 10.0, "PBE0-D3(BJ)": 9.1, "r²SCAN-D4": 8.8, "LC-ωPBE-D3(BJ)": 9.4, "ωB97M-V in C-PCM": 7.4}}], "ways_into_side_wells": [{"from": "intermediate 1", "to": "an adduct", "point": "saddle 2", "what": "Between the two ends of its descents, H17 moves from O7 to F4.", "unstable_mode_per_cm": "65i", "that_mode_mostly_changes": ["Ge2–F4", "O7–H17", "F4–H17"], "free_energy_at_25_C_kJ_per_mol": {"ωB97M-V": 16.1, "PBE0-D3(BJ)": 22.3, "r²SCAN-D4": 22.8, "LC-ωPBE-D3(BJ)": 20.8, "ωB97M-V in C-PCM": 18.5}, "energy_without_thermal_terms_by_ωB97M-V_kJ_per_mol": -44.5, "centre": "Ge2", "centre's_charge": 0.67, "centre's_neighbours": [{"atoms": "Ge2–O3", "group": "OH₂, which leaves", "length_ang": 2.032, "bond_order": 0.44, "charge": -0.69, "hydrogen_bonds_accepted": 0}, {"atoms": "Ge2–Ge1", "group": "GeH₃", "length_ang": 2.432, "bond_order": 0.98, "charge": 0.29, "angle_from_the_leaving_atom": 100}, {"atoms": "Ge2–F4", "group": "FH", "length_ang": 2.335, "bond_order": 0.18, "charge": -0.56, "hydrogen_bonds_accepted": 0, "angle_from_the_leaving_atom": 175}, {"atoms": "Ge2–H12", "group": "H", "length_ang": 1.528, "bond_order": 0.95, "charge": -0.07, "angle_from_the_leaving_atom": 92}, {"atoms": "Ge2–H13", "group": "H", "length_ang": 1.529, "bond_order": 0.96, "charge": -0.07, "angle_from_the_leaving_atom": 94}], "other_changing_bonds": [{"atoms": "F4–H17", "length_ang": 1.097, "bond_order": 0.45}, {"atoms": "O7–H17", "length_ang": 1.261, "bond_order": 0.37}]}, {"from": "the reactants' complex", "to": "an adduct", "point": "saddle 3", "what": "Between the two ends of its descents, Ge2–F4 forms and H14 moves from O5 to O3.", "unstable_mode_per_cm": "192i", "that_mode_mostly_changes": ["O3–H14", "O5–H14"], "free_energy_at_25_C_kJ_per_mol": {"ωB97M-V": 18.6, "PBE0-D3(BJ)": 20.5, "r²SCAN-D4": 21.0, "LC-ωPBE-D3(BJ)": 20.3, "ωB97M-V in C-PCM": 17.3}, "energy_without_thermal_terms_by_ωB97M-V_kJ_per_mol": -31.6, "centre": "Ge2", "centre's_charge": 0.67, "centre's_neighbours": [{"atoms": "Ge2–O3", "group": "OH, which leaves", "length_ang": 1.899, "bond_order": 0.61, "charge": -0.77, "hydrogen_bonds_accepted": 1}, {"atoms": "Ge2–Ge1", "group": "GeH₃", "length_ang": 2.433, "bond_order": 0.98, "charge": 0.3, "angle_from_the_leaving_atom": 105}, {"atoms": "Ge2–F4", "group": "FH", "length_ang": 2.79, "bond_order": 0.06, "charge": -0.56, "hydrogen_bonds_accepted": 0, "angle_from_the_leaving_atom": 175}, {"atoms": "Ge2–H12", "group": "H", "length_ang": 1.538, "bond_order": 0.94, "charge": -0.09, "angle_from_the_leaving_atom": 103}, {"atoms": "Ge2–H13", "group": "H", "length_ang": 1.532, "bond_order": 0.96, "charge": -0.08, "angle_from_the_leaving_atom": 98}], "other_changing_bonds": [{"atoms": "O3–H14", "length_ang": 1.289, "bond_order": 0.35}, {"atoms": "O5–H14", "length_ang": 1.136, "bond_order": 0.49}]}], "net_reaction": {"about": "That bond's reaction with the neutral reagent, between separate molecules in the continuum with no explicit water, each at 1 mol/L but for water, which is pure. Against eight measured equilibria, ωB97M-V's net reactions are 28 kJ/mol (109%) too favourable for the four in which HF replaces a borate's OH, and 6 (47%) off on average for the rest. Against the NBS tables (Wagman et al., J. Phys. Chem. Ref. Data 11, Suppl. 2, 1982), ωB97M-V in SMD hydrates a lone HF 14 kJ/mol (43%) too weakly, and a water 4 kJ/mol (16%) too strongly, which by itself makes the side with HF too high.", "smiles": "F + [OH][GeH2][GeH3] >> O + [F][GeH2][GeH3]", "free_energy_at_25_C_kJ_per_mol": {"ωB97M-V": -34.3, "PBE0-D3(BJ)": -31.3, "r²SCAN-D4": -33.8, "LC-ωPBE-D3(BJ)": -33.4, "CCSD(T)": -29.6, "ωB97M-V in C-PCM": -30.1}, "energy_without_thermal_terms_by_ωB97M-V_kJ_per_mol": -41.4}, "starts_in_the_search": 10627, "doubts": ["Some of these results are doubtful; see the notes after them."], "series": ["Ge–OH, with H or GeH₃ on the centre, in which what changes is the number of GeH₃ groups on the centre", "GeH₂(GeH₃)–OH with each etchant"], "structures_ang": {"the separate cluster": ["O 1.021 1.671 0.957", "Ge -0.526 0.808 0.470", "Ge 0.019 -1.160 -0.861", "H 1.632 1.067 1.407", "H -1.287 0.465 1.771", "H -1.271 1.908 -0.305", "H 0.928 -2.103 -0.048", "H -1.270 -1.915 -1.242", "H 0.755 -0.741 -2.148"], "the reactants' complex": ["Ge 2.884 -1.355 0.178", "Ge 0.580 -0.611 -0.047", "O 0.757 0.931 -1.263", "F 0.015 -2.581 1.460", "O -2.349 -2.195 1.563", "O 2.700 2.515 -0.564", "O -3.160 -0.009 0.231", "O -1.689 1.901 -1.311", "H 3.006 -2.775 -0.397", "H 3.801 -0.390 -0.593", "H 3.253 -1.356 1.670", "H -0.082 0.108 1.132", "H -0.388 -1.387 -0.939", "H -0.125 1.409 -1.335", "H -2.644 -2.045 2.476", "H -1.009 -2.422 1.527", "H -2.605 0.608 -0.294", "H 1.473 1.594 -0.987", "H 3.440 1.915 -0.369", "H 2.535 2.984 0.270", "H -3.914 -0.217 -0.342", "H -2.598 -1.371 1.056", "H -1.810 2.783 -0.921", "H -2.072 1.966 -2.202"], "saddle 1": ["Ge 2.871 -1.375 0.140", "Ge 0.558 -0.651 -0.026", "O 0.801 0.923 -1.286", "F 0.005 -2.405 1.345", "O -2.313 -2.123 1.604", "O 2.740 2.511 -0.468", "O -3.194 -0.080 0.217", "O -1.710 1.827 -1.290", "H 2.990 -2.801 -0.422", "H 3.769 -0.418 -0.663", "H 3.285 -1.362 1.621", "H -0.069 0.183 1.094", "H -0.417 -1.328 -0.988", "H -0.077 1.393 -1.357", "H -2.533 -1.926 2.529", "H -1.124 -2.280 1.496", "H -2.624 0.533 -0.300", "H 1.492 1.583 -0.972", "H 3.463 1.898 -0.249", "H 2.552 2.975 0.363", "H -3.895 -0.351 -0.396", "H -2.611 -1.325 1.057", "H -1.849 2.695 -0.876", "H -2.109 1.906 -2.172"], "intermediate 1": ["Ge 0.258 1.582 -1.354", "Ge 1.795 -0.225 -0.814", "O 0.507 -1.586 -2.345", "F 2.881 0.699 0.455", "O 1.520 1.320 2.627", "O -1.255 -1.514 1.489", "O -0.906 0.859 2.209", "O -1.969 -1.575 -1.153", "H -1.154 1.250 -0.837", "H 0.199 1.767 -2.882", "H 0.741 2.888 -0.695", "H 2.931 -0.559 -1.788", "H 1.377 -1.349 0.136", "H -0.420 -1.621 -2.006", "H 1.666 2.256 2.836", "H 2.073 1.131 1.826", "H -1.049 -0.138 1.894", "H 0.443 -1.192 -3.230", "H -1.972 -1.917 2.003", "H -1.541 -1.564 0.541", "H 0.121 1.061 2.356", "H -1.229 1.440 1.497", "H -2.420 -0.741 -1.369", "H -2.596 -2.274 -1.398"], "held point 1": ["Ge -1.040 0.288 -1.660", "Ge 1.124 -0.823 -1.478", "O 1.941 2.532 -1.657", "F 0.724 -2.585 -1.125", "O -1.570 -0.990 1.958", "O 0.640 2.481 0.870", "O 0.640 0.132 2.253", "O -1.338 -3.062 0.549", "H -1.469 0.896 -0.317", "H -2.073 -0.758 -2.116", "H -0.920 1.400 -2.717", "H 2.041 -0.480 -0.295", "H 1.914 -0.955 -2.791", "H 1.218 2.495 -2.301", "H -0.626 -0.513 2.062", "H -2.150 -0.381 1.467", "H -0.569 -2.964 -0.058", "H 0.929 3.232 1.413", "H 1.489 2.510 -0.786", "H -0.290 2.668 0.660", "H 1.339 -0.412 1.854", "H 0.661 0.991 1.754", "H -1.462 -1.855 1.375", "H -1.152 -3.848 1.088"], "the products' complex": ["Ge 1.779 0.307 1.807", "Ge -0.505 1.131 2.012", "O -0.827 -1.596 -1.452", "F -0.895 1.931 0.390", "O 1.083 2.027 -1.570", "O -2.448 0.391 -1.282", "O 1.445 -0.611 -2.023", "O -0.714 -2.714 0.885", "H 2.268 -0.047 3.222", "H 2.653 1.421 1.209", "H 1.807 -0.939 0.912", "H -1.632 0.088 2.101", "H -0.735 2.306 2.976", "H -0.793 -2.029 -0.531", "H 0.415 2.075 -0.857", "H 1.872 2.450 -1.197", "H 1.367 0.367 -1.850", "H -1.482 -0.809 -1.406", "H -2.597 0.827 -2.136", "H -1.978 1.050 -0.729", "H 2.101 -0.928 -1.382", "H 0.113 -1.210 -1.671", "H -0.921 -2.072 1.585", "H -1.375 -3.417 0.986"], "saddle 2": ["Ge 1.687 -1.306 -0.699", "Ge 0.009 -1.430 1.057", "O 0.998 -0.484 2.560", "F -1.309 -2.508 -0.541", "O 1.471 1.946 1.930", "O 0.624 2.310 -0.609", "O -2.058 -0.938 -2.131", "O -2.014 1.416 -0.864", "H 2.935 -0.590 -0.155", "H 2.048 -2.735 -1.141", "H 1.112 -0.524 -1.891", "H -1.150 -0.437 1.118", "H -0.180 -2.724 1.850", "H 1.828 -0.918 2.824", "H 1.233 0.493 2.325", "H 2.417 2.162 1.944", "H -1.680 -1.794 -1.286", "H 1.140 1.783 -1.239", "H 1.183 2.078 0.985", "H -0.301 1.990 -0.712", "H -2.967 -1.128 -2.419", "H -2.083 -0.040 -1.688", "H -2.586 2.099 -1.252", "H -2.359 1.277 0.034"], "saddle 3": ["Ge 0.166 -3.237 1.677", "Ge 0.070 -0.950 0.852", "O 1.197 0.044 2.012", "F -1.474 -2.307 -1.035", "O 1.865 2.260 1.287", "O 1.089 2.531 -1.137", "O -1.741 -0.531 -2.672", "O -1.553 1.779 -1.238", "H 0.932 -3.256 3.013", "H -1.262 -3.768 1.896", "H 0.895 -4.126 0.654", "H -1.283 -0.230 0.981", "H 0.782 -0.635 -0.467", "H 1.561 1.225 1.645", "H 0.895 0.050 2.935", "H 1.577 2.365 0.302", "H -1.578 -1.576 -1.727", "H 1.563 1.921 -1.725", "H 2.834 2.331 1.316", "H 0.138 2.264 -1.196", "H -1.674 0.337 -2.197", "H -1.011 -0.536 -3.312", "H -2.147 2.491 -1.526", "H -1.840 1.556 -0.336"]}, "notes_on_the_results": {"doubts": ["The highest point of the climb is held point 1, and no saddle, so the barrier is only a rough one."]}, "run_times": ["search by a learned potential (OrbMol-v2) plus a model of solvation (24 atoms): 716 s on 32 vCPUs (AMD EPYC).", "convergence of saddles, with the descents to their ends, by B3LYP-D4 in C-PCM water, in PySCF, 5 runs (24 atoms): 273 to 1,328 s each on 8 vCPUs (AMD EPYC).", "relaxation of the lowest candidates by B3LYP-D4 in C-PCM water, in PySCF, 6 runs (24 atoms): 42 to 379 s each on 8 vCPUs (AMD EPYC).", "vibrations by B3LYP-D4 in C-PCM water, in PySCF, 9 runs (24 atoms): 493 to 683 s each on 16 vCPUs (AMD EPYC, Intel Xeon).", "def2-TZVPD single points in PySCF, in four functionals in SMD water, and in ωB97M-V also in C-PCM and a vacuum, 18 runs (2 to 24 atoms): 11 to 840 s each on 4 vCPUs (AMD EPYC, Intel Xeon).", "search by a learned potential (OrbMol-v2) plus a model of solvation, 4 runs (2 to 9 atoms): 10 to 151 s each on 4 vCPUs (AMD EPYC).", "relaxation of the lowest candidates by B3LYP-D4 in C-PCM water, in PySCF, 9 runs (2 to 15 atoms): 12 to 165 s each on 4 vCPUs (AMD EPYC, Intel Xeon).", "vibrations by B3LYP-D4 in C-PCM water, in PySCF, 5 runs (2 to 15 atoms): 7 to 311 s each on 4 vCPUs (AMD EPYC).", "search by a learned potential (OrbMol-v2) plus a model of solvation, 2 runs (15 atoms): 225 to 392 s each on 16 vCPUs (AMD EPYC, Intel Xeon)."]}